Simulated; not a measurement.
{"formula": "KFe(HSO4)(SO4)·2H2O", "space_group": "P1", "property": "band gap", "method": {"name": "HSE06, without phonons or spin–orbit coupling", "program": "dft", "known_error": "In our tests on 44 magnetic insulators of 3d metals, HSE06 missed the measured gap, mostly an edge of absorption, by 0.7 eV on average, and was usually too wide."}, "notes": ["The least direct gap is taken within one spin.", "Excitations within a partly filled d shell can absorb light far below this gap.", "Coordinates of k are in the reciprocal axes of the conventional cell.", "The remaining notes are on the crystal's structure and ground state.", "r²SCAN+U can choose the wrong magnetic order, or give one to a crystal that really has none."], "caution": "The crystal's structure or ground state is in some doubt; see the notes after the results.", "values": {"band_gap_eV": 4.26, "gap_type": "indirect", "valence_top_at": "zone-boundary point k = (0.5, 0, −0.5)", "conduction_bottom_at": "Γ", "least_direct_gap_eV": 4.29, "least_direct_gap_at": "zone-boundary point k = (0.5, 0, −0.5)", "sizes_of_the_largest_moments_within_atomic_spheres_μB": {"Fe": 3.5}}, "structure": {"cell": {"a": 4.579, "b": 5.851, "c": 8.225, "alpha": 103.21, "beta": 99.07, "gamma": 96.22}, "sites": [["K", "1a", 0.0173, 0.0017, -0.0016], ["Fe", "1a", 0.9982, 0.0003, 0.5082], ["H", "1a", 0.0602, 0.654, 0.6771], ["H", "1a", 0.3814, 0.7184, 0.6406], ["H", "1a", 0.4909, 0.5264, 0.0174], ["H", "1a", 0.6068, 0.2682, 0.3861], ["H", "1a", 0.9131, 0.3367, 0.3345], ["S", "1a", 0.3794, 0.6762, 0.2626], ["S", "1a", 0.606, 0.316, 0.7503], ["O", "1a", 0.1957, 0.7786, 0.6534], ["O", "1a", 0.2033, 0.8713, 0.2956], ["O", "1a", 0.2065, 0.4419, 0.2319], ["O", "1a", 0.3531, 0.2811, 0.605], ["O", "1a", 0.4857, 0.6957, 0.0956], ["O", "1a", 0.4938, 0.2988, 0.9083], ["O", "1a", 0.6431, 0.7095, 0.3977], ["O", "1a", 0.7792, 0.5521, 0.7764], ["O", "1a", 0.791, 0.1241, 0.7137], ["O", "1a", 0.784, 0.207, 0.3554]], "relaxed_in": "r²SCAN+U (U = 2.5 eV on Fe)", "starting_structure": "a calculated one from the Materials Project"}, "ground_state": {"method": "r²SCAN+U", "program": "dft", "energy_above_hull_meV_per_atom": 2, "band_gap_eV": 3.55, "magnetic_order": "ferromagnetic", "kind_of_order_is_decided_in_this_method": false}, "notes_on_the_results": {"notes": ["Both edges belong to the minority spin.", "The remaining notes are on the crystal's structure and ground state.", "The magnetic order is undecided, since the lowest states are too close to rank with confidence.", "The gap depends on the order: in r²SCAN+U and on the same k-points, another state, with opposed spins and no net moment, has a gap that is 0.07 eV wider."]}, "run_times": {"this_property": ["HSE06 single point with band energies (19 atoms, 24 k-points, bands at 5 k-points, spin-polarised): 78 s on 16 vCPUs (Intel Xeon)."]}}